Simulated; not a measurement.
{"material": "amorphous SiO₂/largely crystalline HfO₂ with an oxide layer of 50% Tm and 50% Y", "family": "dipole layers between amorphous silica and largely crystalline hafnia", "design": {"dopant": "Y", "codopant": "Tm", "share": 50}, "added_cations_1e14_per_cm2": {"Tm": 3.63, "Y": 3.63}, "method": "Learned potentials made this structure. NEP89 quenched the two films, and PET-MAD relaxed them, and then, with every mass set to 25 u, melted the middle of the stack at 5000 K, held it at 3200 K for 4.5 ps, cooled it to 1400 K in 9 ps and then to 100 K, and relaxed it. r²SCAN in our DFT code at 500 eV (PAW, Γ point, dipole correction) then relaxed it for up to 12 steps, towards 0.12 eV/Å. Atoms tagged 0 stayed where the potentials put them, and those tagged 2 moved as one body. The undoped stacks' and crystalline oxides' values were calculated beforehand in our DFT code, with the same PAW files. A threshold shift is the vacuum step of a blank, which is the same stack with a layer of HfO₂, less this stack's. The learned potential is poor for open 4f shells, so it melted Lu in place of Tm, and only the DFT relaxation tells the two apart. There Tm is trivalent, with its 4f electrons held in the core, so their levels are left out of the gap.", "check_against_measurements": "This method missed its check: for six elements, differences between mean shifts were 0.32 V off, where 0.25 was allowed and predicting no change gives 0.44. That supports a large change's direction, and not its size. The other quantities are unchecked. No measured shift was compared for Tm. Measured with Y alone, in other stacks: −0.14 V for 0.1 nm of its oxide, and −0.22 V for 0.7 nm (Zheng et al., IEEE Transactions on Electron Devices, 2022).", "limits": "There is no silicon channel, gate metal or fixed charge, and the layer was put at the interface by hand. The potentials have no explicit long-range electrostatics. PET-MAD's energies favour large dipoles more than r²SCAN's do, so it probably exaggerates differences between layers. The slab's free faces can set its gap. The melt's height is fixed by an assumed volume for each oxide, which the added thickness mostly repeats.", "note": "This is one small glass. Its step scatters from glass to glass by 0.6 to 1.2 V, depending on the layer, so only the mean of many is a prediction. A state's shares are as our DFT code divides it among the atoms, and another division would give other shares.", "caution": "Some of these results are doubtful; see the notes after them.", "zero_of_the_shifts": "The blank only adds HfO₂ to HfO₂, which should shift nothing, yet its vacuum step lies 0.26 ± 0.05 V from that of the stack with no layer, for an unknown cause. So the zero of these shifts is unsure by about that much, and those from the blank were mostly more negative than the measured ones.", "threshold_shift_of_all_cells_V": {"mean": -0.305, "standard_error": 0.077, "cells": 127, "mean_from_the_stack_with_no_layer": -0.043}, "r2SCAN": {"vacuum_step_hafnia_less_silica_eV": 0.186, "slab_gap_eV": 3.837, "highest_filled_state_shares": {"Si": 0.0, "O": 0.94, "Hf": 0.01, "Y": 0.02, "Tm": 0.03}, "lowest_empty_state_shares": {"Si": 0.27, "O": 0.68, "Hf": 0.0, "Y": 0.01, "Tm": 0.04}, "threshold_shift_V": -2.018, "largest_force_left_eV_per_angstrom": 0.1, "dopants": {"Tm": {"effective_coordination_number": 4.58, "oxygen_bond_angstrom": 2.179, "share_of_its_oxygens_on_Si": 0.74, "share_of_its_oxygens_on_Hf": 0.21}, "Y": {"effective_coordination_number": 5.33, "oxygen_bond_angstrom": 2.278, "share_of_its_oxygens_on_Si": 0.43, "share_of_its_oxygens_on_Hf": 0.57}}, "Si_O_Si_bridges": 40, "oxygens_on_one_Si": 16, "O_O_bonds": 0}, "structure_from_the_learned_potentials": {"cell_angstrom": [10.5, 10.5, 30.0], "elements": "Si O O O O Si O Si O O O O O O O O Si O O O O Si Si O Si Si Si Si O O O O O O O O O Si O O O Si Si O O O Si O Si Si Si Si O O Si O O O O O O O Si Si O O Si Si O Si O O Hf O O O Hf O O Hf O Hf Hf Hf O O O Hf Hf Hf O O O O O O O O O O O Hf O Hf Hf O O O Hf Hf O Hf O Hf O O O O O Hf Hf O O O O O Hf O O O O Hf Hf O Hf O O O O O O O Hf Hf Y O Tm O Tm Y O Y Y O Tm O O O Tm O O O O O", "tags": "11111001100110100000000001110111011111111100100110011011011010110000000121211111112121121212121212212222112111111121222221222111221221112222122211111111111111111111", "positions_angstrom": [[1.228, 9.58, 11.675], [3.842, 5.184, 12.315], [8.361, 1.458, 11.666], [0.666, 7.974, 11.732], [4.2, 0.104, 10.734], [8.188, 0.898, 7.136], [1.486, 5.811, 5.488], [1.179, 10.154, 15.332], [9.17, 6.2, 11.338], [5.612, 6.841, 7.484], [10.018, 4.666, 8.747], [7.936, 4.068, 12.001], [0.345, 0.076, 16.667], [2.063, 1.444, 8.107], [8.851, 9.512, 10.557], [3.98, 1.221, 6.159], [5.26, 0.381, 6.73], [0.76, 6.857, 7.803], [5.217, 0.581, 8.33], [10.128, 4.132, 6.24], [8.543, 2.496, 7.463], [6.962, 6.324, 8.282], [1.515, 7.2, 6.397], [6.756, 0.891, 6.324], [4.861, 9.972, 9.438], [0.295, 6.4, 11.4], [7.346, 2.564, 12.374], [2.39, 4.432, 12.488], [9.312, 0.175, 6.162], [2.305, 3.336, 11.345], [6.401, 6.243, 12.139], [1.172, 5.612, 12.606], [3.102, 7.544, 6.61], [10.463, 0.069, 12.108], [0.164, 9.312, 14.367], [2.447, 9.478, 12.678], [6.253, 9.339, 10.013], [7.619, 4.456, 17.418], [1.618, 10.22, 10.218], [10.195, 1.356, 9.757], [6.974, 5.548, 9.765], [5.524, 5.99, 15.883], [1.259, 4.335, 6.201], [4.125, 8.691, 8.745], [1.201, 5.921, 10.139], [7.865, 5.227, 7.417], [2.407, 1.551, 6.477], [4.215, 7.508, 13.347], [5.008, 6.126, 13.013], [0.943, 5.465, 8.624], [9.067, 4.085, 7.496], [7.728, 9.167, 9.428], [3.89, 2.56, 15.714], [0.387, 9.993, 8.026], [9.406, 0.513, 10.933], [5.938, 2.556, 11.638], [1.448, 0.438, 5.781], [7.383, 2.007, 13.931], [1.766, 1.098, 14.784], [7.754, 7.709, 8.715], [5.384, 10.383, 15.329], [8.077, 10.421, 8.482], [7.612, 5.507, 11.298], [3.005, 2.076, 14.428], [0.643, 8.482, 5.844], [5.111, 9.277, 6.405], [0.287, 9.986, 6.403], [4.492, 8.036, 7.288], [2.027, 2.975, 5.743], [0.948, 0.635, 9.028], [1.867, 4.512, 7.704], [8.067, 9.787, 15.976], [8.437, 9.834, 22.974], [7.416, 4.671, 19.056], [4.556, 9.827, 24.46], [2.644, 2.967, 20.876], [2.215, 1.048, 20.315], [8.834, 2.795, 20.83], [0.156, 7.666, 17.091], [0.066, 5.591, 16.926], [3.914, 1.42, 13.277], [4.241, 8.153, 20.13], [0.602, 1.073, 24.071], [0.605, 8.011, 20.563], [7.322, 1.085, 22.691], [9.578, 8.188, 19.404], [0.673, 10.102, 20.651], [5.853, 1.08, 24.085], [9.335, 9.188, 17.478], [3.194, 6.318, 22.98], [3.332, 9.864, 20.927], [1.747, 9.82, 24.498], [5.866, 6.806, 20.181], [4.556, 6.322, 24.462], [3.34, 6.294, 20.897], [1.748, 6.318, 24.499], [4.493, 8.522, 18.079], [7.001, 6.334, 24.512], [1.751, 2.819, 24.498], [8.38, 6.361, 20.912], [4.606, 4.578, 22.497], [0.604, 8.071, 24.076], [4.602, 1.075, 22.499], [0.603, 4.571, 24.074], [2.363, 4.836, 19.954], [0.709, 3.732, 16.256], [4.559, 2.83, 24.454], [10.04, 4.297, 18.524], [9.568, 0.883, 20.347], [7.507, 8.133, 20.126], [0.637, 1.864, 19.357], [5.416, 0.893, 19.657], [4.013, 6.13, 16.42], [9.335, 4.698, 20.296], [9.849, 1.085, 22.487], [6.94, 9.504, 13.023], [9.853, 8.079, 22.492], [4.606, 8.07, 22.502], [9.806, 9.834, 24.445], [5.853, 4.58, 24.087], [8.439, 6.334, 22.98], [0.601, 5.868, 20.489], [7.324, 8.082, 22.694], [7.002, 2.832, 24.507], [6.999, 9.832, 24.504], [5.869, 9.468, 20.247], [5.669, 4.634, 20.294], [6.098, 0.671, 17.81], [2.075, 1.07, 22.683], [9.807, 6.328, 24.453], [9.042, 0.451, 18.489], [8.437, 2.835, 22.976], [3.192, 9.821, 22.981], [8.346, 9.865, 20.937], [6.046, 9.202, 16.852], [4.196, 4.492, 19.114], [9.851, 4.582, 22.491], [2.08, 8.069, 22.69], [7.324, 4.587, 22.696], [2.076, 4.57, 22.685], [5.942, 2.66, 20.364], [9.81, 2.83, 24.447], [5.855, 8.078, 24.089], [3.192, 2.822, 22.976], [10.126, 2.219, 17.41], [2.414, 9.083, 15.543], [2.737, 4.435, 16.185], [3.612, 1.148, 18.978], [1.874, 7.692, 13.917], [6.088, 1.917, 15.956], [8.589, 5.536, 16.709], [2.542, 7.62, 17.253], [4.885, 9.709, 13.264], [5.431, 5.343, 14.374], [4.02, 2.084, 11.3], [6.195, 7.432, 15.882], [1.562, 6.19, 15.452], [7.963, 2.912, 17.009], [8.468, 10.315, 13.958], [6.145, 4.697, 16.71], [2.201, 8.03, 19.388], [2.445, 3.608, 13.943], [7.475, 8.479, 18.159], [1.918, 5.427, 18.038]]}, "structure_after_r2SCAN": {"cell_angstrom": [10.5, 10.5, 30.0], "elements": "Si O O O O Si O Si O O O O O O O O Si O O O O Si Si O Si Si Si Si O O O O O O O O O Si O O O Si Si O O O Si O Si Si Si Si O O Si O O O O O O O Si Si O O Si Si O Si O O Hf O O O Hf O O Hf O Hf Hf Hf O O O Hf Hf Hf O O O O O O O O O O O Hf O Hf Hf O O O Hf Hf O Hf O Hf O O O O O Hf Hf O O O O O Hf O O O O Hf Hf O Hf O O O O O O O Hf Hf Y O Tm O Tm Y O Y Y O Tm O O O Tm O O O O O", "tags": "11111001100110100000000001110111011111111100100110011011011010110000000121211111112121121212121212212222112111111121222221222111221221112222122211111111111111111111", "positions_angstrom": [[1.21, 9.705, 11.688], [3.856, 5.378, 12.282], [8.323, 1.569, 11.552], [0.663, 8.096, 11.724], [4.223, 0.144, 10.724], [8.188, 0.898, 7.136], [1.486, 5.811, 5.488], [1.173, 10.416, 15.303], [9.168, 6.31, 11.31], [5.612, 6.841, 7.484], [10.018, 4.666, 8.747], [7.924, 4.18, 11.982], [0.347, 0.385, 16.628], [2.063, 1.444, 8.107], [8.844, 9.554, 10.56], [3.98, 1.221, 6.159], [5.26, 0.381, 6.73], [0.76, 6.857, 7.803], [5.217, 0.581, 8.33], [10.128, 4.132, 6.24], [8.543, 2.496, 7.463], [6.962, 6.324, 8.282], [1.515, 7.2, 6.397], [6.756, 0.891, 6.324], [4.861, 9.972, 9.438], [0.294, 6.52, 11.386], [7.33, 2.672, 12.301], [2.415, 4.608, 12.445], [9.312, 0.175, 6.162], [2.334, 3.532, 11.279], [6.407, 6.4, 12.08], [1.177, 5.753, 12.579], [3.102, 7.544, 6.61], [10.444, 0.205, 12.058], [0.155, 9.561, 14.356], [2.426, 9.677, 12.682], [6.25, 9.327, 9.994], [7.61, 4.832, 17.371], [1.636, 10.267, 10.21], [10.184, 1.384, 9.696], [6.964, 5.561, 9.754], [5.503, 6.331, 15.84], [1.259, 4.335, 6.201], [4.125, 8.691, 8.745], [1.18, 6.0, 10.118], [7.865, 5.227, 7.417], [2.407, 1.551, 6.477], [4.218, 7.716, 13.276], [5.015, 6.334, 12.966], [0.943, 5.465, 8.624], [9.067, 4.085, 7.496], [7.732, 9.168, 9.434], [3.914, 2.82, 15.658], [0.387, 9.993, 8.026], [9.368, 0.583, 10.889], [5.928, 2.66, 11.55], [1.448, 0.438, 5.781], [7.403, 2.157, 13.855], [1.771, 1.346, 14.736], [7.754, 7.709, 8.715], [5.385, 10.673, 15.31], [8.077, 10.421, 8.482], [7.611, 5.614, 11.286], [3.024, 2.308, 14.391], [0.643, 8.482, 5.844], [5.111, 9.277, 6.405], [0.287, 9.986, 6.403], [4.492, 8.036, 7.288], [2.027, 2.975, 5.743], [0.948, 0.635, 9.028], [1.867, 4.512, 7.704], [8.056, 10.124, 15.988], [8.445, 10.332, 22.96], [7.447, 5.13, 19.0], [4.564, 10.325, 24.446], [2.643, 3.446, 20.858], [2.227, 1.527, 20.292], [8.867, 3.27, 20.81], [0.154, 7.99, 17.123], [0.06, 5.935, 16.899], [3.908, 1.638, 13.222], [4.243, 8.615, 20.125], [0.61, 1.571, 24.056], [0.646, 8.487, 20.579], [7.33, 1.583, 22.676], [9.606, 8.676, 19.435], [0.694, 10.576, 20.685], [5.861, 1.578, 24.07], [9.356, 9.553, 17.506], [3.202, 6.816, 22.965], [3.37, 10.358, 20.897], [1.755, 10.318, 24.484], [5.872, 7.272, 20.226], [4.564, 6.82, 24.447], [3.283, 6.827, 20.896], [1.756, 6.816, 24.484], [4.504, 8.85, 18.057], [7.009, 6.832, 24.498], [1.759, 3.317, 24.483], [8.376, 6.815, 20.894], [4.614, 5.076, 22.482], [0.612, 8.569, 24.061], [4.61, 1.573, 22.484], [0.611, 5.069, 24.06], [2.391, 5.308, 19.964], [0.726, 4.052, 16.242], [4.567, 3.328, 24.439], [10.029, 4.685, 18.494], [9.588, 1.341, 20.334], [7.517, 8.598, 20.148], [0.656, 2.28, 19.301], [5.417, 1.335, 19.629], [3.97, 6.48, 16.299], [9.352, 5.166, 20.263], [9.857, 1.583, 22.473], [6.916, 9.711, 13.012], [9.861, 8.577, 22.477], [4.614, 8.568, 22.488], [9.814, 10.332, 24.431], [5.861, 5.078, 24.072], [8.447, 6.832, 22.965], [0.601, 6.337, 20.437], [7.332, 8.58, 22.68], [7.01, 3.33, 24.492], [7.007, 10.33, 24.489], [5.883, 9.917, 20.206], [5.753, 5.11, 20.297], [6.084, 1.018, 17.784], [2.083, 1.568, 22.668], [9.815, 6.826, 24.438], [9.067, 0.843, 18.474], [8.445, 3.333, 22.961], [3.2, 10.319, 22.967], [8.34, 10.361, 20.924], [6.055, 9.52, 16.864], [4.241, 5.046, 19.172], [9.859, 5.08, 22.476], [2.088, 8.567, 22.675], [7.332, 5.085, 22.681], [2.084, 5.068, 22.67], [5.961, 3.113, 20.291], [9.818, 3.328, 24.433], [5.863, 8.576, 24.074], [3.2, 3.32, 22.962], [10.11, 2.576, 17.372], [2.408, 9.343, 15.511], [2.738, 4.715, 16.169], [3.62, 1.632, 18.945], [1.908, 7.891, 13.919], [6.114, 2.182, 15.917], [8.595, 5.857, 16.602], [2.545, 7.95, 17.271], [4.878, 9.916, 13.291], [5.462, 5.619, 14.351], [3.996, 2.177, 11.202], [6.182, 7.772, 15.842], [1.519, 6.46, 15.432], [7.933, 3.275, 16.98], [8.47, 10.502, 13.95], [6.114, 5.08, 16.721], [2.198, 8.532, 19.353], [2.444, 3.818, 13.899], [7.491, 8.836, 18.164], [1.942, 5.778, 18.017]]}, "notes_on_the_results": {"known_limit": "Where our DFT code holds a lanthanide's 4f shell in the core, it uses pslibrary's PAW files with an added f projector. That projector was set by agreement with VASP, so a repeat in VASP isn't wholly independent. "}, "run_times": ["melt and quench of 2 cells with the learned potential PET-MAD, 64 runs (164 atoms): 2,358 to 5,002 s each on 4 vCPUs (AMD EPYC, Intel Xeon).", "r²SCAN relaxation in our DFT code, 128 runs (164 atoms): 153 to 1,364 s each on 16 vCPUs (AMD EPYC, Intel Xeon).", "HSE06 single point in our DFT code, 4 runs (164 atoms): 832 to 1,126 s each on 16 vCPUs (AMD EPYC, Intel Xeon)."]}